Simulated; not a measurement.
{"material": "amorphous Zr₆₆Sr₁₈Al₁₆ oxide", "nominal_atomic_percent": {"Al": 5.84, "O": 63.5, "Sr": 6.57, "Zr": 24.09}, "how_its_cells_were_made": "The learned potential PET-MAD-S 1.6 cooled 6 melts of about 101 atoms (starting temperature 3800 to 4300 K) at 83 to 95 K/ps, with its pressure corrected to DFT's, to 45% of their starting temperature, and then to 300 K in a few ps. VASP, in r²SCAN+rVV10 without spin, then relaxed each glass's atoms and volume at 0 K. Springs kept the hot anions from pairing. So fast a quench leaves more disorder than a real glass has, and the composition may really crystallise or unmix.", "cell": "Number 6 of 6. One cell's values scatter about the glass's.", "atoms_in_the_cell": {"Al": 6, "O": 66, "Sr": 7, "Zr": 25}, "structure": {"method": "A learned potential's quench, last relaxed in r²SCAN+rVV10 by our DFT code.", "cubic_cell_side_angstrom": 11.1, "positions_angstrom": {"Al": [[4.26, 1.21, 9.44], [5.68, 5.19, 1.76], [4.21, 3.0, 7.35], [9.99, 4.04, 1.75], [2.78, 4.99, 2.55], [10.45, 0.88, 2.02]], "O": [[5.49, 0.91, 10.81], [4.51, 5.22, 3.07], [5.33, 6.32, 0.47], [1.5, 9.27, 1.03], [7.97, 9.54, 6.22], [8.7, 3.34, 2.84], [9.98, 5.44, 2.96], [1.03, 8.79, 4.04], [0.59, 9.82, 9.62], [6.62, 5.83, 5.4], [4.62, 10.72, 7.32], [6.76, 10.4, 8.83], [5.92, 1.05, 2.3], [8.24, 7.05, 7.04], [7.79, 3.2, 7.66], [5.34, 2.26, 8.51], [3.93, 9.36, 2.78], [5.71, 3.61, 1.03], [8.55, 7.36, 0.37], [0.95, 1.44, 10.06], [2.88, 5.01, 0.68], [0.4, 3.63, 6.52], [9.54, 5.3, 8.47], [8.39, 1.02, 10.55], [2.87, 11.0, 4.68], [10.72, 10.97, 0.59], [2.12, 9.2, 6.99], [6.65, 5.38, 9.37], [0.95, 1.02, 6.65], [2.75, 4.03, 7.71], [3.38, 2.39, 10.59], [8.86, 0.61, 2.64], [0.37, 6.44, 5.29], [8.98, 9.59, 10.15], [8.84, 1.61, 5.39], [3.3, 7.79, 9.22], [9.39, 10.94, 7.87], [10.15, 8.27, 2.18], [5.63, 8.9, 10.67], [3.05, 1.58, 8.02], [5.25, 8.24, 6.6], [2.15, 6.71, 2.65], [0.37, 4.89, 1.02], [0.2, 7.28, 10.3], [9.16, 4.32, 0.16], [0.42, 0.36, 3.33], [3.6, 5.92, 5.69], [3.5, 10.64, 9.7], [7.16, 5.92, 2.42], [7.23, 9.6, 1.62], [6.39, 8.36, 3.7], [1.05, 6.32, 7.73], [3.98, 2.83, 5.59], [5.34, 4.44, 7.13], [11.05, 2.51, 1.64], [2.91, 3.07, 2.21], [2.76, 0.53, 1.49], [9.04, 4.76, 5.9], [6.65, 3.5, 4.3], [10.26, 2.29, 8.51], [1.87, 4.57, 4.09], [6.51, 0.11, 4.55], [0.99, 4.08, 9.72], [6.77, 7.94, 8.68], [8.69, 7.24, 4.29], [10.43, 8.34, 7.58]], "Sr": [[3.44, 7.77, 0.78], [10.33, 10.5, 5.49], [3.39, 8.12, 4.97], [1.74, 2.21, 4.25], [7.27, 3.09, 10.22], [3.95, 5.19, 9.59], [6.79, 0.77, 6.91]], "Zr": [[4.99, 4.53, 5.03], [1.36, 8.15, 8.55], [5.77, 10.2, 3.02], [10.18, 6.43, 6.88], [1.85, 5.13, 6.07], [4.96, 9.12, 8.53], [8.21, 5.02, 4.0], [4.48, 2.05, 1.26], [10.5, 8.83, 0.24], [9.54, 2.9, 6.73], [7.0, 10.62, 10.82], [1.62, 3.33, 0.48], [0.32, 6.95, 3.32], [1.24, 2.59, 8.19], [8.51, 9.09, 8.1], [6.81, 7.12, 10.48], [8.09, 7.8, 2.42], [1.97, 10.19, 2.94], [1.91, 10.93, 10.88], [7.59, 1.7, 3.62], [2.73, 11.07, 6.66], [7.25, 5.13, 7.45], [10.08, 0.5, 9.63], [6.95, 7.92, 5.59], [10.57, 5.31, 10.25]]}}, "density": {"method": "The volume that VASP's r²SCAN+rVV10 gave after the learned potential's quench.", "known_error": "It was 4% from the measured density (root mean square) in 45 oxide glasses and dense films.", "g_per_cm3": 4.99}, "thermal_conductivity": {"method": "Calculated by the harmonic theory of Allen and Feldman, in r²SCAN+rVV10 without spin, by our plane-wave PAW DFT code. That relaxed the cell's atoms again at its volume, to 0.003 eV/Å, and found its force constants by perturbation theory, at 500 eV and Γ. They were interpolated to 4×4×4 wavevectors, with the long-ranged forces of the Born charges. A mode's diffusivity sums its couplings to the others by the heat flux, and we gave that sum's delta function a Gaussian's standard deviation of 1.1 meV, which is four spacings of the lower half of the modes. The modes have Bose–Einstein statistics, and the structure is frozen at every temperature. Anharmonicity, the long free paths of sound waves, any electrons' heat and a film's interfaces are left out.", "known_error": "It usually reads low, and it failed its check on films. For about 55 bulk oxide glasses at room temperature, it gave a median 0.8 of the measured value, and 0.65 to 1.1 for eight in ten. About a quarter of those were measured as diffusivities, which we multiplied by our own heat capacities. For 19 oxide and nitride films the median was 0.8 too, but that range was 0.5 to 1.6, and it predicted the changes between one laboratory's films no better than assuming none. In–Zn and In–Ga–Zn oxides read 0.45 to 0.75, and no oxide of Hf or Zr could be checked. Other temperatures are nearly unchecked, and the cold values can be much lower still, as Si₃N₄'s was at 100 K.", "at_300_k_w_per_m_k": 0.914, "along_x_y_and_z_at_300_k_w_per_m_k": [0.94, 0.883, 0.918], "by_temperature_w_per_m_k": {"100 K": 0.449, "150 K": 0.63, "200 K": 0.759, "250 K": 0.85, "300 K": 0.914, "400 K": 0.992, "500 K": 1.04, "600 K": 1.06}}, "dielectric_response": {"method": "Perturbation theory in r²SCAN+rVV10 by our DFT code, on a shifted 2×2×2 mesh, with the ions' part from the harmonic modes at Γ. One soft mode can dominate that part in a cell.", "known_error": "These weren't themselves checked against measurements. In 356 oxide cells both constants were a median 2% above those of a method in VASP, whose static constant erred by about 25% against measured oxides. That one was 1.6 to 1.8 times too high for five of nine films with much La or Zr, and only 0.4 to 0.6 of the four highest measured constants, those of Nb₂O₅, SrTa₂O₆, LaLuO₃ and a bismuth borate.", "electronic_dielectric_constant": 4.07, "static_dielectric_constant": 19.0, "mean_born_charges_e": {"Al": 2.98, "O": -2.41, "Sr": 2.63, "Zr": 4.91}}, "run_times": ["r²SCAN+rVV10 relaxation, perturbation theory with a field and Allen–Feldman sums in our DFT code (104 atoms): 579 s on 16 vCPUs (AMD EPYC)."]}